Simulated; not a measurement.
{"formula": "Zr2Au2Ga3", "space_group": "Cmcm", "property": "electric field gradients and quadrupole couplings", "method": {"name": "r²SCAN", "program": "dft", "known_error": "These runs use's own PAW data, which differ from the ground state's."}, "notes": ["The gradients are for atoms at rest. Vzz is the tensor's principal value of largest size. A coupling is the size of eQVzz/h, for the isotope's tabulated quadrupole moment Q (Stone, IAEA, INDC(NDS)-0833, 2021). A site's number counts its element's sites in the structure's order.", "Spin–orbit coupling is left out, which can move the gradients at and beside Au. In our tests it moved some heavy elements' by next to nothing, and Bi's in Bi₂Se₃ by over half."], "caution": "Some of these results are doubtful; see the notes after them.", "structure": {"cell": {"a": 4.408, "b": 18.898, "c": 6.121}, "sites": [["Zr", "4c", 0, 0.0266, 0.25], ["Zr", "4c", 0, 0.8578, 0.25], ["Au", "8f", 0, 0.2967, 0.0027], ["Ga", "4c", 0, 0.1777, 0.25], ["Ga", "8f", 0, 0.4347, 0.041]], "relaxed_in": "r²SCAN", "starting_structure": "a calculated one from the Alexandria database"}, "values": {"sites": {"Zr1": {"Vzz_1e21_V_per_m2": -5.65, "asymmetry": 0.76, "isotope": "91Zr", "quadrupole_coupling_size_MHz": 24.1, "highest_NQR_line_MHz": 6.62}, "Zr2": {"Vzz_1e21_V_per_m2": -3.22, "asymmetry": 0.26, "isotope": "91Zr", "quadrupole_coupling_size_MHz": 13.7, "highest_NQR_line_MHz": 4.06}, "Au": {"Vzz_1e21_V_per_m2": 15.9, "asymmetry": 0.2, "Vzz_axis": "at 75° to its shortest bond (to Ga)", "isotope": "197Au", "quadrupole_coupling_size_MHz": 210, "highest_NQR_line_MHz": 106}, "Ga1": {"Vzz_1e21_V_per_m2": -4.01, "asymmetry": 0.66, "isotope": "69Ga", "quadrupole_coupling_size_MHz": 16.6, "highest_NQR_line_MHz": 8.87}, "Ga2": {"Vzz_1e21_V_per_m2": 4.9, "asymmetry": 0.99, "isotope": "69Ga", "quadrupole_coupling_size_MHz": 20.3, "highest_NQR_line_MHz": 11.7}}}, "ground_state": {"method": "r²SCAN", "program": "dft", "energy_above_hull_meV_per_atom": 101, "magnetic_order": "none"}, "notes_on_the_results": {"notes": ["By Löwdin's projections in the DFT code, Au's d orbitals hold 9.59 electrons, and dxy + dx²−y² − (dxz + dyz)/2 − dz² is −0.04, with z along the axis of Vzz. These counts move charge from anions to cations, so they compare only between sites with like neighbours, and to about 0.03 electron. A positive imbalance makes Vzz more positive, but uneven p orbitals, which aren't counted, often outweigh it.", "The gradient at Au is less sure than the known error says. Those of linear gold(I) were 11 to 38% too small, and those of square-planar gold(III) up to 1.9 mm/s off, most of all where the measured one is near zero.", "At Zr1, Zr2, Ga1 and Ga2, a coarser mesh of k-points may change the gradient by up to a quarter, or by 0.04 × 10²¹ V/m² where it is small.", "Where the asymmetry is near 1, Vzz's sign and axis say little."]}, "run_times": {"this_property": ["r²SCAN single point with electric field gradients (14 atoms, 864 k-points): 3.7 min on 4 vCPUs (Intel Xeon).", "r²SCAN single point with electric field gradients on a coarser k-mesh as a check (14 atoms, 360 k-points): 67 s on 4 vCPUs (Intel Xeon).", "r²SCAN single point (14 atoms, 360 k-points): 31 s on 16 vCPUs (Intel Xeon).", "Together these used 27 vCPU-minutes."]}}